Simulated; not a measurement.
{"material": "amorphous B₀.₉Zn₀.₁O₁.₄₅ on Si", "family": "amorphous insulators on silicon, germanium and other cubic channels", "design": {"channel": "Si", "host": "B", "guest": "Zn", "share": 0.1, "nitrogen": 0}, "what": "one cell of amorphous B₀.₉Zn₀.₁O₁.₄₅", "formula": "Zn5B48O77", "method": "Quenched from the melt with the learned potential PET-MAD, which also gave the vibrations, and relaxed with its cell in r²SCAN (our DFT code). The gap with vibrations is from one snapshot, so its difference from the gap at rest is noisy. A gap is at Γ. It passes over one filled level for every 20 anions, and up to as many empty ones that are spread over fewer than ten atoms. The optical permittivity is from r²SCAN in VASP.", "check_against_measurements": {"summary": "This method failed its check, against internal photoemission from one group on 12 channels and photoemission from seven groups on silicon. Between channels, a change in the insulator's conduction edge over the channel's valence edge was 0.68 eV off (root mean square), where 0.5 was allowed and predicting no change gives 0.70. A change of insulator was 0.69 eV off for electrons, against 0.64, and 0.87 for holes, against 0.92. Without silica, both were about twice as far off as predicting no change. Against internal photoemission, the conduction edges of insulators other than silica lay 0.5 eV too low on silicon, on average, and 0.5 eV too high on germanium. Barriers for holes were 0.7 eV too high on average, and Al₂O₃'s and HfO₂'s on silicon 0.9 to 2.3 eV too high. Nine of the alloy channels weren't compared, SiGe among them. The channel's gap, which the barrier for electrons subtracts, is unchecked, as are the density, the permittivity and the bonds.", "properties": {}}, "caveats": ["By our own rule, a cell is partly crystallised if its cations' strongest Bragg peak is over half a perfect crystal's. Glassy ones have 0.15 to 0.4 of it, and some lie between.", "The hybrid's gaps of these glasses can miss those of real films by about 2 eV either way. Silica's is 9.9 eV against a measured 8.9 (Afanas'ev and Stesmans, 2000)."], "quench_ps": 13.8, "partly_crystallised": false, "density_g_cm3": 1.731, "optical_permittivity_zz": 1.99, "gap_ev": {"r2scan": 5.096, "hse06": 6.209, "dielectric_dependent_pbe0": 9.478, "dielectric_dependent_pbe0_with_vibrations": 9.368}, "cations": {"B": {"anions_around": 3.021, "median_bond_angstrom": 1.367}, "Zn": {"anions_around": 4.0, "median_bond_angstrom": 2.015}}, "largest_force_left_ev_angstrom": 0.053, "structure_from_learned_potential": {"lattice_angstrom": [[12.495, 0.0, 0.0], [0.0, 12.495, 0.0], [0.0, 0.0, 12.495]], "sites_fractional": [["O", 0.9523, 0.8735, 0.2055], ["O", 0.257, 0.7005, 0.2395], ["B", 0.5774, 0.8478, 0.418], ["O", 0.8609, 0.5392, 0.2303], ["O", 0.5478, 0.1372, 0.6443], ["B", 0.5763, 0.702, 0.0806], ["O", 0.1076, 0.1183, 0.7164], ["O", 0.6723, 0.374, 0.2612], ["O", 0.7755, 0.3181, 0.4064], ["B", 0.4266, 0.7579, 0.7221], ["O", 0.7456, 0.5905, 0.8816], ["B", 0.1786, 0.1958, 0.6929], ["O", 0.6188, 0.4854, 0.1309], ["B", 0.9821, 0.924, 0.8051], ["O", 0.7121, 0.2232, 0.6406], ["B", 0.8241, 0.2373, 0.4633], ["O", 0.7293, 0.1938, 0.2698], ["B", 0.7696, 0.1111, 0.3318], ["B", 0.8131, 0.2658, 0.6486], ["O", 0.4475, 0.6813, 0.2771], ["B", 0.8163, 0.3343, 0.837], ["B", 0.7261, 0.2937, 0.3127], ["B", 0.7237, 0.5117, 0.8089], ["B", 0.6981, 0.6228, 0.6467], ["O", 0.5466, 0.8042, 0.0532], ["O", 0.8731, 0.2631, 0.5576], ["B", 0.2615, 0.2451, 0.3403], ["O", 0.1061, 0.4448, 0.8368], ["O", 0.2353, 0.8182, 0.9223], ["B", 0.0534, 0.8295, 0.1947], ["B", 0.5313, 0.0392, 0.3997], ["O", 0.2599, 0.3459, 0.2968], ["O", 0.1537, 0.3055, 0.7003], ["O", 0.9581, 0.0327, 0.797], ["O", 0.4946, 0.0391, 0.2972], ["O", 0.3989, 0.9115, 0.9027], ["O", 0.6197, 0.994, 0.1603], ["O", 0.7375, 0.4076, 0.8475], ["B", 0.6355, 0.6704, 0.4656], ["B", 0.203, 0.7979, 0.5107], ["B", 0.1251, 0.1899, 0.221], ["Zn", 0.0843, 0.5795, 0.9148], ["O", 0.79, 0.9299, 0.1303], ["Zn", 0.2144, 0.7349, 0.0703], ["O", 0.5043, 0.0648, 0.8863], ["B", 0.5681, 0.5139, 0.0362], ["B", 0.1261, 0.3737, 0.7714], ["O", 0.1687, 0.5873, 0.0428], ["O", 0.2422, 0.7652, 0.4131], ["O", 0.5282, 0.4328, 0.9742], ["O", 0.8313, 0.5712, 0.0481], ["O", 0.5591, 0.9492, 0.4548], ["O", 0.5376, 0.1362, 0.4497], ["O", 0.9087, 0.8495, 0.7844], ["B", 0.4168, 0.0085, 0.8559], ["B", 0.9949, 0.7857, 0.5656], ["O", 0.2837, 0.8208, 0.5837], ["O", 0.0142, 0.2063, 0.8519], ["O", 0.466, 0.6719, 0.668], ["O", 0.5891, 0.3009, 0.0998], ["Zn", 0.8209, 0.8126, 0.6392], ["O", 0.0652, 0.1088, 0.1809], ["B", 0.4565, 0.841, 0.1012], ["O", 0.4576, 0.5145, 0.5522], ["B", 0.025, 0.1171, 0.79], ["B", 0.5613, 0.7108, 0.2823], ["B", 0.8398, 0.5857, 0.9398], ["O", 0.9326, 0.5969, 0.8852], ["B", 0.1139, 0.5275, 0.1168], ["Zn", 0.7187, 0.5717, 0.2491], ["O", 0.4578, 0.271, 0.5521], ["B", 0.3649, 0.7137, 0.2188], ["O", 0.5554, 0.6188, 0.0122], ["O", 0.311, 0.3842, 0.5222], ["O", 0.3271, 0.2224, 0.4238], ["O", 0.6184, 0.6864, 0.1809], ["O", 0.7234, 0.7162, 0.6898], ["O", 0.1144, 0.2938, 0.1861], ["O", 0.1976, 0.1658, 0.2999], ["O", 0.8568, 0.3056, 0.739], ["B", 0.1949, 0.7543, 0.3161], ["O", 0.4372, 0.8599, 0.681], ["B", 0.9487, 0.2278, 0.9381], ["B", 0.9974, 0.1056, 0.0947], ["B", 0.5442, 0.3268, 0.0014], ["B", 0.6265, 0.3804, 0.163], ["O", 0.6215, 0.6392, 0.3582], ["O", 0.9442, 0.0142, 0.0717], ["O", 0.7554, 0.0098, 0.2981], ["O", 0.9791, 0.1957, 0.0366], ["O", 0.3727, 0.7441, 0.8159], ["B", 0.3353, 0.8263, 0.8777], ["B", 0.1809, 0.3728, 0.2249], ["O", 0.314, 0.542, 0.6432], ["B", 0.4171, 0.5859, 0.6279], ["O", 0.9657, 0.6945, 0.6191], ["O", 0.1014, 0.8015, 0.5371], ["B", 0.8998, 0.9371, 0.1369], ["O", 0.0871, 0.9036, 0.8404], ["O", 0.1727, 0.4753, 0.1933], ["O", 0.1036, 0.7122, 0.835], ["B", 0.5161, 0.1788, 0.5468], ["B", 0.7206, 0.9782, 0.1965], ["O", 0.822, 0.1344, 0.4255], ["B", 0.1364, 0.8094, 0.8634], ["O", 0.3395, 0.0026, 0.6004], ["O", 0.6908, 0.5284, 0.7074], ["B", 0.9005, 0.5436, 0.1314], ["O", 0.0986, 0.7951, 0.2913], ["O", 0.3743, 0.7633, 0.1167], ["B", 0.3232, 0.0729, 0.6815], ["O", 0.8609, 0.2922, 0.9283], ["B", 0.3663, 0.2925, 0.4972], ["O", 0.3441, 0.0515, 0.786], ["Zn", 0.9574, 0.7002, 0.7692], ["O", 0.6056, 0.7728, 0.4923], ["B", 0.6314, 0.1805, 0.7], ["O", 0.6324, 0.1827, 0.8091], ["O", 0.5107, 0.2463, 0.938], ["B", 0.5478, 0.1638, 0.8771], ["B", 0.3542, 0.8945, 0.618], ["O", 0.0055, 0.5186, 0.106], ["O", 0.0973, 0.8199, 0.099], ["O", 0.6786, 0.6038, 0.5375], ["B", 0.5213, 0.9885, 0.2047], ["O", 0.923, 0.8639, 0.5451], ["O", 0.2775, 0.1714, 0.6582], ["O", 0.4408, 0.9371, 0.1482], ["O", 0.5698, 0.8219, 0.3123], ["B", 0.3557, 0.4701, 0.5673]]}, "structure_after_r2scan": {"lattice_angstrom": [[13.086, -0.301, -0.512], [-0.301, 11.969, 0.064], [-0.512, 0.064, 12.751]], "sites_fractional": [["O", 0.9565, 0.8264, 0.1912], ["O", 0.2601, 0.6826, 0.2641], ["B", 0.5831, 0.8478, 0.4155], ["O", 0.8456, 0.587, 0.2135], ["O", 0.5433, 0.1347, 0.6272], ["B", 0.5478, 0.6974, 0.0745], ["O", 0.1235, 0.1331, 0.7398], ["O", 0.7287, 0.3653, 0.2227], ["O", 0.8132, 0.3071, 0.38], ["B", 0.4148, 0.8025, 0.7284], ["O", 0.7306, 0.5608, 0.8611], ["B", 0.1816, 0.2326, 0.7299], ["O", 0.635, 0.4804, 0.1142], ["B", 0.0002, 0.9174, 0.8134], ["O", 0.7157, 0.1882, 0.616], ["B", 0.8346, 0.2218, 0.4502], ["O", 0.7692, 0.1743, 0.2445], ["B", 0.7877, 0.0884, 0.3163], ["B", 0.8137, 0.2328, 0.6343], ["O", 0.444, 0.667, 0.289], ["B", 0.8197, 0.2951, 0.8214], ["B", 0.7718, 0.2811, 0.2812], ["B", 0.7342, 0.4814, 0.7853], ["B", 0.729, 0.6027, 0.6274], ["O", 0.4991, 0.7927, 0.0458], ["O", 0.8704, 0.248, 0.5506], ["B", 0.2178, 0.2652, 0.3645], ["O", 0.0562, 0.4073, 0.9085], ["O", 0.2399, 0.7983, 0.9311], ["B", 0.0611, 0.8104, 0.1926], ["B", 0.5429, 0.0459, 0.3913], ["O", 0.1917, 0.3722, 0.3389], ["O", 0.1534, 0.3285, 0.7743], ["O", 0.9839, 0.0332, 0.8179], ["O", 0.5522, 0.0526, 0.2858], ["O", 0.3608, 0.9469, 0.9016], ["O", 0.6334, 0.9587, 0.1515], ["O", 0.7497, 0.3736, 0.8251], ["B", 0.6469, 0.6654, 0.4554], ["B", 0.1999, 0.8177, 0.505], ["B", 0.0807, 0.1939, 0.248], ["Zn", 0.0529, 0.5613, 0.9424], ["O", 0.7883, 0.8734, 0.1356], ["Zn", 0.2107, 0.7308, 0.079], ["O", 0.517, 0.0461, 0.8676], ["B", 0.5834, 0.5095, 0.0183], ["B", 0.0834, 0.3313, 0.8479], ["O", 0.1525, 0.5785, 0.075], ["O", 0.2438, 0.7808, 0.4173], ["O", 0.5578, 0.4262, 0.9477], ["O", 0.8103, 0.5959, 0.0284], ["O", 0.5651, 0.9525, 0.4504], ["O", 0.513, 0.1403, 0.4372], ["O", 0.9222, 0.8459, 0.7886], ["B", 0.4139, 0.029, 0.8484], ["B", 0.0128, 0.7952, 0.5701], ["O", 0.2718, 0.8606, 0.5814], ["O", 0.0293, 0.2185, 0.8633], ["O", 0.4638, 0.7281, 0.6726], ["O", 0.6524, 0.2952, 0.0551], ["Zn", 0.8473, 0.8156, 0.6375], ["O", 0.0259, 0.103, 0.2064], ["B", 0.4404, 0.8413, 0.1146], ["O", 0.4732, 0.5559, 0.5696], ["B", 0.0464, 0.1211, 0.8033], ["B", 0.5504, 0.7045, 0.2826], ["B", 0.821, 0.5836, 0.9225], ["O", 0.9109, 0.5866, 0.877], ["B", 0.077, 0.5502, 0.1397], ["Zn", 0.7097, 0.5931, 0.2326], ["O", 0.4485, 0.274, 0.546], ["B", 0.3588, 0.7065, 0.2407], ["O", 0.5531, 0.6153, 0.0019], ["O", 0.3304, 0.4158, 0.5179], ["O", 0.3017, 0.2435, 0.4292], ["O", 0.5875, 0.6839, 0.1768], ["O", 0.768, 0.6942, 0.6761], ["O", 0.0559, 0.301, 0.2195], ["O", 0.1606, 0.1756, 0.3208], ["O", 0.8576, 0.2597, 0.7317], ["B", 0.1984, 0.744, 0.3239], ["O", 0.412, 0.913, 0.6961], ["B", 0.9523, 0.2111, 0.9418], ["B", 0.9772, 0.0864, 0.109], ["B", 0.5912, 0.3195, 0.9645], ["B", 0.6734, 0.3747, 0.1293], ["O", 0.6227, 0.6356, 0.3497], ["O", 0.9219, 0.9915, 0.0853], ["O", 0.7733, 0.9816, 0.2849], ["O", 0.9865, 0.1675, 0.0331], ["O", 0.3681, 0.7706, 0.8161], ["B", 0.325, 0.841, 0.8823], ["B", 0.1135, 0.3912, 0.2638], ["O", 0.3248, 0.5857, 0.6228], ["B", 0.4247, 0.6335, 0.6279], ["O", 0.9989, 0.7021, 0.6304], ["O", 0.1012, 0.8075, 0.5156], ["B", 0.8933, 0.8956, 0.1391], ["O", 0.1022, 0.8932, 0.8419], ["O", 0.0941, 0.4963, 0.2335], ["O", 0.0916, 0.6938, 0.8638], ["B", 0.5018, 0.18, 0.5347], ["B", 0.7308, 0.9397, 0.1897], ["O", 0.8197, 0.1127, 0.4187], ["B", 0.1392, 0.793, 0.876], ["O", 0.3144, 0.0544, 0.6116], ["O", 0.7213, 0.4993, 0.6805], ["B", 0.8778, 0.5869, 0.1176], ["O", 0.1018, 0.7662, 0.2874], ["O", 0.3588, 0.7724, 0.1476], ["B", 0.3166, 0.1272, 0.6932], ["O", 0.8602, 0.2516, 0.9165], ["B", 0.3611, 0.312, 0.4962], ["O", 0.359, 0.1069, 0.7916], ["Zn", 0.9587, 0.6865, 0.7675], ["O", 0.6203, 0.7698, 0.4862], ["B", 0.6382, 0.1539, 0.6763], ["O", 0.6535, 0.1412, 0.7829], ["O", 0.5577, 0.2375, 0.8982], ["B", 0.5758, 0.1406, 0.85], ["B", 0.3321, 0.9427, 0.6259], ["O", 0.98, 0.5746, 0.0974], ["O", 0.1139, 0.8321, 0.1095], ["O", 0.6965, 0.5944, 0.5205], ["B", 0.5493, 0.9825, 0.2018], ["O", 0.944, 0.8771, 0.5558], ["O", 0.2678, 0.2272, 0.6791], ["O", 0.4544, 0.9442, 0.1566], ["O", 0.5635, 0.821, 0.312], ["B", 0.3726, 0.5073, 0.5649]]}, "run_times": ["r²SCAN and HSE06 on the channel's crystal in our DFT code (8 atoms): 26 s on 16 vCPUs (Intel Xeon).", "melt, quench and vibrations of the glass with PET-MAD, 6 runs (130 atoms): 3,396 to 3,554 s each on 4 vCPUs (AMD EPYC).", "r²SCAN relaxation of the glass in our DFT code, 6 runs (130 atoms): 286 to 789 s each on 16 vCPUs (AMD EPYC).", "levels of the glass in our DFT code, once with HSE06 and twice with dielectric-dependent PBE0, 6 runs (130 atoms): 367 to 779 s each on 16 vCPUs (AMD EPYC, Intel Xeon).", "melt and quench of the insulator on the channel with PET-MAD, 10 runs (251 atoms): 706 to 3,174 s each on 16 vCPUs (AMD EPYC, Intel Xeon).", "r²SCAN relaxation of the stack in our DFT code, 10 runs (251 atoms): 131 to 275 s each on 16 vCPUs (AMD EPYC, Intel Xeon)."]}